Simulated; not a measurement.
{"formula": "In2Te3", "space_group": "Imm2", "property": "a calculation that gave no result", "of": "the cohesive energy, and the share of it that comes from correlation", "method": {"name": "AFQMC on cohesion, starting from the crystal as relaxed in r²SCAN+rVV10", "program": "our DFT code", "in_general": "Auxiliary-field quantum Monte Carlo (AFQMC), without a constraint, in a supercell of up to 168 electrons, carried to the infinite crystal by Hartree–Fock and the random-phase approximation (RPA). It leaves out vibrations and spin–orbit coupling. Our DFT code does the random walk, with harder atomic datasets than a ground state's, at their own cutoff. VASP gives Hartree–Fock and the RPA. Our own scripts choose the supercells, extrapolate in the basis and the k-mesh, and add the parts.", "caveats": ["The real crystal is zinc blende with a third of its In sites empty, at random or in a large superstructure. This is a small ordered model of it, in Imm2."]}, "notes": ["Its times may leave out other runs that it had begun."], "structure": {"cell": {"a": 4.377, "b": 13.18, "c": 6.246}, "sites": [["In", "4d", 0, 0.16, 0], ["Te", "2a", 0, 0, 0.2784], ["Te", "4d", 0, 0.3502, 0.2086]], "relaxed_in": "r²SCAN+rVV10", "starting_structure": "a calculated one from the Materials Project"}, "notes_on_the_results": {"notes": ["On the k-mesh that it needs, the RPA that corrects for the cell's size could outlast the 20 hours that a run is given here. The check before a run only estimates that mesh, so it passes some cells that are then refused."]}, "run_times": {"this_calculation": ["Our DFT code, PBEsol ground state (5 atoms, 18 k-points): 3 s on 4 vCPUs (Intel Xeon).", "Choice of k-meshes: 2 s on 4 vCPUs (AMD EPYC).", "Together these used 20 vCPU-seconds."]}}